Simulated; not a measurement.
{"formula": "Tl2TiCl2F4", "space_group": "C2/m", "property": "spin–orbit splittings at the band edges", "method": {"name": "r²SCAN with spin–orbit coupling", "program": "dft", "known_error": "In our tests on 11 semiconductors with no atom heavier than tellurium, r²SCAN's split-off energies were typically 5% under the measured ones (in Carrier and Wei, arXiv:cond-mat/0403409), while its gaps are usually too narrow, and its spin splittings have had only one test against measurement (Sakano et al., arXiv:1205.3005)."}, "notes": ["The bands, and so the gap, were made self-consistent with spin–orbit coupling, with no atom moved.", "The crystal has an inversion, which with time reversal keeps every level twofold, so no band's spins are split.", "Coordinates of k are in the reciprocal axes of the conventional cell.", "The remaining notes are on the crystal's structure and ground state.", "The gap of a halide in r²SCAN is typically 25 to 35% too narrow, by our tests."], "values": {"r²SCAN_gap_without_the_coupling_eV": 2.89, "r²SCAN_gap_with_the_coupling_eV": 2.87, "valence_top_at": "zone-boundary point k = (0.5, 0.5, −0.5)", "conduction_bottom_at": "Γ", "valence_spin_splitting_meV": 0, "valence_spin_splitting_coefficient_α_eV_Å": 0, "conduction_spin_splitting_meV": 0, "conduction_spin_splitting_coefficient_α_eV_Å": 0}, "structure": {"cell": {"a": 11.573, "b": 6.155, "c": 5.175, "beta": 94.12}, "sites": [["Tl", "4i", 0.3567, 0, 0.3372], ["Ti", "2a", 0, 0, 0], ["Cl", "4i", 0.1865, 0, 0.8182], ["F", "8j", 0.0519, 0.2158, 0.2291]], "relaxed_in": "r²SCAN", "starting_structure": "a calculated one from the Alexandria database"}, "ground_state": {"method": "r²SCAN", "program": "dft", "energy_above_hull_meV_per_atom": 29, "magnetic_order": "none"}, "notes_on_the_results": {"notes": ["Without the coupling, neither edge is a threefold level that lies clear of the other bands, so no split-off energy is given."]}, "run_times": {"this_property": ["r²SCAN+SOC single point with band energies (9 atoms, 48 k-points, with a search for the band edges over many further k-points): 11 s on 16 vCPUs (Intel Xeon)."]}}